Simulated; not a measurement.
{"step": "CH3CH* → CH3C* + H*", "face": "Ru(10-15)", "about": "Part of a network of reactions for the thermal atomic layer deposition of Ru on itself. The slab was cut from the crystal at rev-vdW-DF2's lattice (a = 2.711, c = 4.276 Å), and is 7.2 Å thick, with its lowest 50% of atoms held. It has narrow (0001) terraces, between steps of both close-packed sorts. In rev-vdW-DF2's tests of this slab with Cl, CO and an adatom, a finer k-mesh than the energies' moved an energy of adsorption by up to 0.01 eV (0.6%), a wider cell (where the site was the same) by 0.01 eV (0.6%), and more held layers by 0.13 eV (7.0%), where the percentages are of those energies' mean size.", "method": "Plane-wave PAW DFT in our DFT code. rev-vdW-DF2 made the structures and vibrations, from starts that learned potentials proposed, and r²SCAN+rVV10, optB88-vdW and RPBE are single points on those structures. optB88-vdW is close kin to rev-vdW-DF2, so their agreement shows little, and RPBE has no dispersion, so it binds large fragments too weakly. A star marks what is adsorbed. Each fragment is alone in its cell on a clean face, where a film that grows is crowded and rough. Energies are electronic, with no zero-point energy unless they say so. The slab is Ru80, with its lowest 40 atoms held, in a cell of 1.35 nm² by 22.5 Å, with a dipole correction. Its k-mesh is 2×2 shifted for structures and 3×3 for energies, which are extrapolated from a Gaussian smearing of 0.2 eV. Each energy had a search for lower electronic states. rev-vdW-DF2's also tested for a magnet, and the other methods have spin only where it found one. Wavenumbers are with the slab held still, so by the reduced mass the stretch of a bond to one of its atoms is too low, by up to about half where that atom is much the lighter. Reactants and products are each at their lowest found, and apart, from runs that aren't among those timed here. Atoms count as bonded within 1.22 times the sum of their covalent radii plus 0.1 Å, and hollows of different stacking aren't told apart.", "search": "The learned potential PET-MAD began 18 scans and 40 guesses with the bonds half made, and refined the lowest, which it also tried at 24 other places. Another learned potential climbed from 32 copies of the lowest tops. DFT tried 3 of the lowest paths, and a lower one may exist. Moves between sites and conformers are taken to be faster than the step. One calculator jumped between all these structures, which is the likely cause of any warning on its trajectory's energy.", "known_errors": ["Against 15 barriers of small molecules on Ru, Rh, Ir and NiAl, derived from measurements (three are those of functionals that match molecular beams, one of them RPBE), the mean absolute error was 0.41 eV (46% of the mean size) in rev-vdW-DF2, 0.50 (55%) in r²SCAN+rVV10, 0.35 (39%) in optB88-vdW and 0.16 (18%) in RPBE. On average rev-vdW-DF2 put the 7 from the gas 0.56 eV (77%) too low, the 5 splittings on the surface 0.29 eV (31%) too low and the 3 recombinations 0.28 eV (22%) too high. In rev-vdW-DF2, 29 differences between them of over 0.2 eV (0.87 on average) were 58% off, and 86% had the right sign. So rev-vdW-DF2 missed our pass mark (0.2 eV and 25%, with differences under 50% off and 85% right in sign). RPBE met it. Trends between faces are barely tested. No measured case had a halogen, a precursor or a large ligand, or was on Mo or a silicide.", "A random 162 steps were searched again on PET-MAD alone, about three times as hard and from another seed. In rev-vdW-DF2 its top was over 0.1 eV lower (about 14% of a typical barrier) in 24, and that much higher in 11. Only 10 of the lower ones were converged saddles that lead to the products, and those were at most 0.5 eV lower.", "As a test of the program alone, VASP made r²SCAN+rVV10 single points on the same structures for 1099 steps of smaller fragments without spin. Its barriers differed from our DFT code's by a mean 0.004 eV (0.6% of their mean size), and by at most 0.03."], "outcome": "The top is a saddle that was converged on DFT's forces, with a negative curvature along its mode. DFT relaxations from its two sides gave the structures before and after it. Those could stop at 0.05 eV/Å, so either may be a shelf and no true minimum.", "top_above_the_reactants_eV": {"rev-vdW-DF2": 0.25, "r²SCAN+rVV10": 0.26, "optB88-vdW": 0.33, "RPBE": 0.32, "range": "0.08 eV, 28% of their mean size (0.08 eV without RPBE)"}, "reaction_energy_eV": {"rev-vdW-DF2": -0.58, "r²SCAN+rVV10": -0.66, "optB88-vdW": -0.45, "RPBE": -0.31, "range": "0.35 eV, 70% of their mean size (0.21 eV without RPBE)", "signs": "agree"}, "rates": {"about": "By transition-state theory, at kT/h over the highest in free energy of the top and the two sides, with no tunnelling, diffusion or count of equivalent paths. Where two fragments meet, a constant is per site, and is to be multiplied by both coverages. The adsorbate's atoms vibrate harmonically on a rigid slab, with imaginary modes and those under 50 cm⁻¹ raised to that, which understates the entropy of what is loosely bound.", "°C": [200, 300, 400], "forward": {"rev-vdW-DF2_zero_point_change_to_the_top_eV": -0.11, "rev-vdW-DF2_prefactor_over_the_top_at_300_°C_per_s": "2.9e+12", "log10_rate_constant_per_s": {"rev-vdW-DF2": [11.0, 11.3, 11.5], "r²SCAN+rVV10": [10.8, 11.2, 11.4], "optB88-vdW": [10.1, 10.5, 10.9], "RPBE": [10.2, 10.6, 11.0], "range": [0.9, 0.8, 0.6], "range_without_RPBE": [0.9, 0.8, 0.6]}}, "backward": {"rev-vdW-DF2_zero_point_change_to_the_top_eV": 0.02, "rev-vdW-DF2_prefactor_over_the_top_at_300_°C_per_s": "4.2e+12", "log10_rate_constant_per_s": {"rev-vdW-DF2": [3.6, 5.2, 6.3], "r²SCAN+rVV10": [2.6, 4.3, 5.6], "optB88-vdW": [4.1, 5.6, 6.7], "RPBE": [5.7, 6.9, 7.8], "range": [3.1, 2.6, 2.2], "range_without_RPBE": [1.5, 1.3, 1.1]}}}, "in_rev-vdW-DF2": {"apart": {"CH3CH*": "C to 2 Ru", "CH3C*": "C to 4 Ru", "H*": "H to 2 Ru"}, "along_the_path": {"before": {"eV_against_the_top_on_the_structures_mesh": -0.06, "parting_C1–H2_Å": 1.22, "bonded": "C to 3 Ru; H to 1 Ru"}, "top": {"eV_against_the_top_on_the_structures_mesh": 0.0, "parting_C1–H2_Å": 1.47, "bonded": "C to 3 Ru; H to 1 Ru"}, "after": {"eV_against_the_top_on_the_structures_mesh": -0.77, "parting_C1–H2_Å": 3.07, "bonded": "C to 3 Ru; H to 2 Ru"}}, "at_the_top": {"bonds_to_the_slab_Å": {"C1–Ru(s)": [2.05, 2.08, 2.08], "H2–Ru(s)": [1.67]}, "own_bonds_Å": {"C1–C3": 1.51, "C3–H4": 1.1, "C3–H5": 1.1, "C3–H6": 1.1}, "bader_charge_e": -0.43, "bader_charges_e": {"C1": -0.46, "H2": -0.06, "C3": 0.03, "H4": 0.02, "H5": 0.02, "H6": 0.02}, "work_function_eV": {"clean": 4.87, "with_it": 4.69}, "d_band_centre_of_the_bonded_atoms_when_clean_eV": -1.39, "largest_move_of_a_slab_atom_Å": 0.09, "wavenumbers_cm-1": "610i 122 167 187 278 370 448 503 949 990 1040 1331 1407 1410 1901 2907 2961 3001", "structure_Å": "C1 0.00 0.00 0.94; H2 -0.46 -1.29 1.46; C3 0.67 0.38 2.25; H4 -0.07 0.44 3.07; H5 1.43 -0.36 2.53; H6 1.16 1.36 2.16; Ru(s) 1.08 0.10 -0.83; Ru(s) -1.24 1.26 -0.08; Ru(s) -0.96 -1.52 -0.11"}}, "run_times": ["a search for a fragment's poses with the learned potential PET-MAD (86 atoms): 342 s on 16 vCPUs (Intel Xeon).", "a search for a step's saddles with the learned potential PET-MAD (86 atoms): 610 s on 16 vCPUs (Intel Xeon).", "rev-vdW-DF2 search for a saddle and its ends in our DFT code, with the learned potential PET-MAD choosing the steps (86 atoms): 2,436 s on 16 vCPUs (Intel Xeon).", "rev-vdW-DF2 relaxation of a slab in our DFT code (80 atoms): 45 s on 16 vCPUs (AMD EPYC).", "rev-vdW-DF2 single point on a slab in our DFT code, with a search for lower electronic states, 3 runs (80 to 86 atoms): 29 to 1,065 s each on 16 vCPUs (AMD EPYC, Intel Xeon).", "r²SCAN+rVV10 single point on a slab in our DFT code, with a search for lower electronic states, 2 runs (80 to 86 atoms): 156 to 204 s each on 16 vCPUs (AMD EPYC).", "optB88-vdW single point on a slab in our DFT code, with a search for lower electronic states, 2 runs (80 to 86 atoms): 54 to 65 s each on 16 vCPUs (AMD EPYC).", "RPBE single point on a slab in our DFT code, with a search for lower electronic states, 2 runs (80 to 86 atoms): 37 to 131 s each on 16 vCPUs (AMD EPYC, Intel Xeon).", "searches for saddles and their ends with a learned potential, and not DFT (86 atoms): 18 s on one shared H100.", "rev-vdW-DF2 force constants of an adsorbate by finite differences in our DFT code (86 atoms): 1,319 s on 16 vCPUs (AMD EPYC)."]}